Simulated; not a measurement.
{"material": "amorphous SiO₂/largely crystalline HfO₂ with an oxide layer of 50% Ba and 50% V", "family": "dipole layers between amorphous silica and largely crystalline hafnia", "design": {"dopant": "Ba", "codopant": "V", "share": 50}, "added_cations_1e14_per_cm2": {"Ba": 3.63, "V": 3.63}, "method": "Learned potentials made this structure. NEP89 quenched the two films, and PET-MAD relaxed them, and then, with every mass set to 25 u, melted the middle of the stack at 5000 K, held it at 3200 K for 4.5 ps, cooled it to 1400 K in 9 ps and then to 100 K, and relaxed it. r²SCAN at 500 eV (PAW, Γ point, dipole correction) then relaxed it for up to 12 steps, towards 0.12 eV/Å. Atoms tagged 0 stayed where the potentials put them, and those tagged 2 moved as one body. The undoped stacks' and crystalline oxides' values were calculated beforehand in the DFT code, with the same PAW files. A threshold shift is the vacuum step of a blank, which is the same stack with a layer of HfO₂, less this stack's.", "check_against_measurements": "This method missed its check: for six elements, differences between mean shifts were 0.32 V off, where 0.25 was allowed and predicting no change gives 0.44. That supports a large change's direction, and not its size. The other quantities are unchecked. No measured shift was compared for Ba. No measured shift was compared for V.", "limits": "There is no silicon channel, gate metal or fixed charge, and the layer was put at the interface by hand. The potentials have no explicit long-range electrostatics. PET-MAD's energies favour large dipoles more than r²SCAN's do, so it probably exaggerates differences between layers. The slab's free faces can set its gap. The melt's height is fixed by an assumed volume for each oxide, which the added thickness mostly repeats.", "note": "This is one small glass. Its step scatters from glass to glass by 0.6 to 1.2 V, depending on the layer, so only the mean of many is a prediction. A state's shares are as the DFT code divides it among the atoms, and another division would give other shares.", "zero_of_the_shifts": "The blank only adds HfO₂ to HfO₂, which should shift nothing, yet its vacuum step lies 0.26 ± 0.05 V from that of the stack with no layer, for an unknown cause. So the zero of these shifts is unsure by about that much, and those from the blank were mostly more negative than the measured ones.", "threshold_shift_of_all_cells_V": {"mean": -0.621, "standard_error": 0.083, "cells": 127, "mean_from_the_stack_with_no_layer": -0.362}, "r2SCAN": {"vacuum_step_hafnia_less_silica_eV": -0.338, "slab_gap_eV": 2.149, "highest_filled_state_shares": {"O": 0.94, "Si": 0.0, "Hf": 0.06, "Ba": 0.0, "V": 0.0}, "lowest_empty_state_shares": {"O": 0.24, "Si": 0.0, "Hf": 0.02, "Ba": 0.0, "V": 0.74}, "threshold_shift_V": -0.66, "largest_force_left_eV_per_angstrom": 0.115, "dopants": {"Ba": {"effective_coordination_number": 5.97, "oxygen_bond_angstrom": 2.76, "share_of_its_oxygens_on_Si": 0.35, "share_of_its_oxygens_on_Hf": 0.5}, "V": {"effective_coordination_number": 3.9, "oxygen_bond_angstrom": 1.717, "share_of_its_oxygens_on_Si": 0.0, "share_of_its_oxygens_on_Hf": 0.75}}, "Si_O_Si_bridges": 46, "oxygens_on_one_Si": 4, "O_O_bonds": 0}, "structure_from_the_learned_potentials": {"cell_angstrom": [10.5, 10.5, 30.0], "elements": "O O Si Si Si Si O Si O O O Si O O O O O O O O Si Si Si Si O O O O O O O Si O O O O O O Si O Si O O O Si Si Si Si O O Si Si Si O O O Si O O O O O O Si Si Si O O O O O O Hf O O O Hf O Hf O O Hf Hf O Hf O O O O Hf O Hf Hf O O O O O O O O O O O O O O O O Hf O O Hf Hf O Hf O O O O Hf Hf Hf O Hf Hf Hf Hf O O O O O O Hf O O O O Hf Hf O O Hf O Ba V O Ba O O O O O Ba O V V O O O O O Ba O V", "tags": "0100001111100111010100100100001000100110110110111110111110110001001100001121112222212221222111221122212121111112122221121212122112112221121121211111111111111111111111", "positions_angstrom": [[1.488, 1.186, 7.005], [3.568, 1.453, 9.93], [5.208, 3.607, 6.349], [2.001, 6.512, 8.57], [0.108, 1.765, 7.7], [2.524, 10.424, 6.779], [0.259, 3.896, 11.168], [7.951, 1.119, 11.869], [3.556, 3.234, 11.828], [3.859, 0.548, 12.375], [6.801, 2.272, 12.14], [10.142, 4.735, 8.0], [2.964, 9.984, 8.298], [9.222, 9.012, 10.964], [4.713, 9.63, 10.304], [9.384, 1.724, 11.417], [0.076, 7.246, 5.206], [5.436, 7.116, 14.282], [6.92, 10.474, 6.218], [5.722, 9.232, 12.758], [5.449, 0.636, 6.552], [6.545, 5.991, 6.491], [4.157, 4.747, 11.604], [3.738, 6.014, 6.214], [5.057, 3.62, 7.966], [6.638, 3.854, 10.019], [7.717, 6.801, 5.735], [5.443, 2.107, 5.872], [2.614, 6.814, 5.382], [1.752, 9.341, 5.847], [2.107, 7.06, 10.108], [5.653, 4.68, 9.029], [9.348, 0.839, 7.19], [1.266, 7.563, 7.574], [7.198, 7.92, 10.423], [9.539, 5.99, 7.179], [3.376, 6.123, 7.799], [3.187, 8.479, 12.084], [9.43, 4.792, 10.807], [9.103, 8.836, 6.32], [4.384, 9.517, 11.893], [0.341, 1.832, 9.3], [10.342, 3.314, 7.219], [7.34, 0.264, 10.62], [6.813, 3.81, 11.628], [9.23, 7.217, 6.135], [3.145, 1.726, 11.462], [6.53, 8.097, 13.759], [4.459, 5.139, 10.047], [9.141, 4.458, 9.255], [0.269, 2.28, 10.849], [4.172, 0.146, 9.177], [2.245, 7.153, 11.779], [8.302, 4.375, 11.9], [9.478, 6.389, 11.012], [0.978, 7.255, 12.738], [8.48, 7.593, 11.421], [7.96, 9.428, 8.415], [1.519, 1.605, 11.651], [8.18, 0.437, 13.268], [6.523, 4.466, 5.923], [3.907, 4.44, 5.786], [3.986, 0.092, 6.032], [7.878, 9.371, 10.006], [1.427, 7.761, 5.957], [8.323, 10.082, 6.988], [5.622, 4.641, 12.331], [3.136, 5.817, 12.198], [5.176, 6.732, 6.024], [1.083, 5.178, 8.61], [6.45, 5.825, 8.142], [5.37, 0.556, 8.171], [7.571, 1.81, 20.69], [7.242, 9.04, 14.874], [7.542, 4.263, 22.972], [6.754, 2.36, 16.641], [5.75, 9.648, 19.314], [9.31, 5.62, 21.114], [7.543, 8.044, 24.351], [0.547, 6.797, 22.77], [4.042, 4.269, 22.982], [5.793, 5.38, 23.255], [4.04, 8.047, 24.357], [7.511, 5.774, 19.338], [5.793, 0.136, 23.264], [0.542, 4.268, 22.981], [9.292, 1.498, 24.744], [5.839, 2.923, 20.913], [2.291, 1.503, 24.751], [4.042, 2.799, 24.375], [5.792, 1.5, 24.741], [0.523, 6.984, 20.659], [7.695, 7.284, 20.653], [4.106, 3.245, 19.162], [2.292, 9.195, 24.788], [2.292, 3.948, 24.794], [7.328, 7.001, 16.511], [8.438, 0.389, 16.581], [9.289, 3.943, 24.793], [0.545, 9.522, 22.971], [4.035, 1.55, 22.788], [5.82, 8.195, 20.814], [2.291, 6.753, 24.735], [2.163, 9.289, 17.046], [7.541, 1.545, 22.786], [1.633, 3.307, 17.739], [4.015, 0.434, 19.188], [2.362, 5.612, 21.126], [5.609, 5.611, 21.111], [5.773, 4.443, 19.425], [7.69, 4.786, 15.006], [4.03, 6.798, 22.771], [7.726, 8.896, 16.923], [0.544, 8.045, 24.356], [5.794, 9.191, 24.783], [2.292, 0.141, 23.269], [7.542, 9.518, 22.965], [4.057, 8.425, 19.021], [7.26, 0.741, 18.943], [4.041, 9.522, 22.972], [2.402, 9.605, 19.335], [0.542, 2.798, 24.376], [4.064, 1.824, 20.634], [9.294, 6.748, 24.723], [0.464, 1.527, 20.738], [9.292, 5.379, 23.255], [2.292, 5.385, 23.26], [4.068, 7.047, 20.658], [5.857, 0.409, 21.071], [5.795, 3.945, 24.794], [9.56, 2.526, 17.714], [2.225, 0.312, 21.088], [5.79, 6.751, 24.722], [0.544, 1.55, 22.789], [7.542, 2.796, 24.372], [5.881, 9.573, 17.202], [9.251, 0.499, 21.16], [9.291, 9.188, 24.781], [7.503, 3.223, 19.061], [9.163, 4.559, 19.297], [9.294, 0.135, 23.264], [9.45, 8.139, 20.831], [7.541, 6.792, 22.768], [2.402, 4.421, 19.42], [0.957, 0.758, 18.796], [4.42, 7.135, 16.591], [0.934, 8.126, 17.1], [0.566, 5.404, 19.23], [10.335, 10.117, 14.119], [0.755, 8.159, 18.828], [1.556, 6.717, 16.442], [5.953, 4.836, 17.316], [9.53, 2.925, 20.496], [2.11, 2.855, 20.664], [6.092, 0.838, 14.682], [0.873, 1.384, 15.911], [0.698, 1.94, 17.442], [7.898, 1.696, 17.574], [9.943, 8.476, 16.222], [2.275, 8.166, 20.806], [3.964, 5.757, 19.053], [7.904, 7.484, 12.932], [9.037, 5.033, 17.257], [10.165, 5.923, 14.629], [7.529, 8.549, 18.936], [7.46, 5.278, 16.557]]}, "structure_after_r2SCAN": {"cell_angstrom": [10.5, 10.5, 30.0], "elements": "O O Si Si Si Si O Si O O O Si O O O O O O O O Si Si Si Si O O O O O O O Si O O O O O O Si O Si O O O Si Si Si Si O O Si Si Si O O O Si O O O O O O Si Si Si O O O O O O Hf O O O Hf O Hf O O Hf Hf O Hf O O O O Hf O Hf Hf O O O O O O O O O O O O O O O O Hf O O Hf Hf O Hf O O O O Hf Hf Hf O Hf Hf Hf Hf O O O O O O Hf O O O O Hf Hf O O Hf O Ba V O Ba O O O O O Ba O V V O O O O O Ba O V", "tags": "0100001111100111010100100100001000100110110110111110111110110001001100001121112222212221222111221122212121111112122221121212122112112221121121211111111111111111111111", "positions_angstrom": [[1.488, 1.186, 7.005], [3.606, 1.447, 9.944], [5.208, 3.607, 6.349], [2.001, 6.512, 8.57], [0.108, 1.765, 7.7], [2.524, 10.424, 6.779], [0.278, 3.798, 11.15], [7.951, 1.082, 11.948], [3.572, 3.187, 11.867], [3.951, 0.474, 12.358], [6.847, 2.276, 12.082], [10.142, 4.735, 8.0], [2.964, 9.984, 8.298], [9.325, 8.956, 10.876], [4.745, 9.596, 10.258], [9.443, 1.604, 11.513], [0.076, 7.246, 5.206], [5.622, 6.928, 14.049], [6.92, 10.474, 6.218], [5.857, 9.107, 12.667], [5.449, 0.636, 6.552], [6.545, 5.991, 6.491], [4.167, 4.698, 11.605], [3.738, 6.014, 6.214], [5.057, 3.62, 7.966], [6.656, 3.874, 10.002], [7.717, 6.801, 5.735], [5.443, 2.107, 5.872], [2.614, 6.814, 5.382], [1.752, 9.341, 5.847], [2.164, 7.07, 10.083], [5.653, 4.68, 9.029], [9.348, 0.839, 7.19], [1.266, 7.563, 7.574], [7.32, 7.843, 10.318], [9.539, 5.99, 7.179], [3.376, 6.123, 7.799], [3.316, 8.397, 12.078], [9.482, 4.715, 10.746], [9.103, 8.836, 6.32], [4.493, 9.452, 11.856], [0.314, 1.771, 9.306], [10.342, 3.314, 7.219], [7.396, 0.205, 10.669], [6.847, 3.81, 11.613], [9.23, 7.217, 6.135], [3.201, 1.669, 11.49], [6.73, 7.904, 13.56], [4.444, 5.102, 10.044], [9.136, 4.373, 9.215], [0.29, 2.171, 10.872], [4.172, 0.146, 9.177], [2.31, 7.142, 11.743], [8.334, 4.412, 11.837], [9.666, 6.315, 10.826], [1.009, 7.314, 12.639], [8.642, 7.486, 11.246], [7.96, 9.428, 8.415], [1.573, 1.521, 11.641], [8.094, 0.384, 13.338], [6.523, 4.466, 5.923], [3.907, 4.44, 5.786], [3.986, 0.092, 6.032], [7.931, 9.348, 10.002], [1.427, 7.761, 5.957], [8.323, 10.082, 6.988], [5.639, 4.624, 12.307], [3.109, 5.753, 12.186], [5.176, 6.732, 6.024], [1.083, 5.178, 8.61], [6.45, 5.825, 8.142], [5.37, 0.556, 8.171], [8.043, 1.206, 20.366], [7.571, 8.728, 14.672], [7.994, 3.628, 22.629], [7.486, 1.834, 16.22], [6.198, 9.038, 19.036], [9.756, 4.986, 20.746], [7.994, 7.409, 24.008], [0.999, 6.162, 22.426], [4.494, 3.634, 22.638], [6.245, 4.744, 22.912], [4.492, 7.412, 24.013], [7.962, 5.159, 18.955], [6.244, -0.5, 22.92], [0.994, 3.633, 22.638], [9.744, 0.863, 24.4], [6.309, 2.309, 20.57], [2.743, 0.868, 24.408], [4.494, 2.164, 24.032], [6.244, 0.865, 24.398], [0.972, 6.347, 20.313], [8.14, 6.637, 20.32], [4.581, 2.61, 18.823], [2.744, 8.56, 24.444], [2.744, 3.312, 24.451], [7.706, 6.446, 16.159], [9.063, -0.256, 16.487], [9.74, 3.308, 24.45], [0.997, 8.887, 22.628], [4.486, 0.915, 22.445], [6.268, 7.563, 20.507], [2.742, 6.118, 24.391], [2.628, 8.714, 16.739], [7.992, 0.91, 22.443], [2.216, 2.65, 17.361], [4.459, -0.18, 18.844], [2.815, 4.978, 20.781], [6.081, 4.991, 20.768], [6.231, 3.821, 19.097], [7.988, 4.29, 14.648], [4.482, 6.163, 22.427], [8.151, 8.324, 16.654], [0.996, 7.41, 24.013], [6.246, 8.556, 24.44], [2.744, -0.494, 22.926], [7.994, 8.883, 22.622], [4.51, 7.807, 18.716], [7.666, 0.184, 18.617], [4.492, 8.887, 22.628], [2.854, 8.985, 19.002], [0.994, 2.163, 24.032], [4.521, 1.199, 20.299], [9.745, 6.113, 24.38], [0.915, 0.912, 20.406], [9.744, 4.744, 22.912], [2.744, 4.75, 22.917], [4.514, 6.425, 20.332], [6.297, -0.205, 20.746], [6.247, 3.31, 24.45], [10.11, 2.01, 17.426], [2.68, -0.314, 20.744], [6.242, 6.116, 24.378], [0.996, 0.915, 22.445], [7.994, 2.161, 24.028], [6.294, 9.015, 16.94], [9.704, -0.117, 20.807], [9.743, 8.553, 24.438], [7.991, 2.608, 18.705], [9.634, 3.95, 18.916], [9.746, -0.5, 22.921], [9.9, 7.495, 20.488], [7.992, 6.156, 22.424], [2.873, 3.787, 19.081], [1.421, 0.147, 18.455], [4.766, 6.512, 16.333], [1.353, 7.583, 16.751], [1.04, 4.763, 18.852], [10.294, 9.748, 13.899], [1.183, 7.53, 18.468], [1.936, 6.17, 16.085], [6.346, 4.193, 16.971], [9.996, 2.316, 20.149], [2.571, 2.228, 20.314], [5.965, 0.316, 14.918], [1.351, 0.757, 15.58], [1.212, 1.327, 17.106], [8.47, 1.144, 17.308], [10.321, 7.879, 15.908], [2.707, 7.533, 20.459], [4.428, 5.127, 18.728], [8.066, 7.278, 12.728], [9.443, 4.457, 16.862], [10.397, 5.583, 14.353], [7.971, 7.954, 18.634], [7.836, 4.704, 16.225]]}, "run_times": ["melt and quench of 2 cells with the learned potential PET-MAD, 64 runs (166 atoms): 2,913 to 5,235 s each on 4 vCPUs (AMD EPYC, Intel Xeon).", "r²SCAN relaxation, 128 runs (166 atoms): 122 to 1,188 s each on 16 vCPUs (AMD EPYC, Intel Xeon).", "HSE06 single point, 4 runs (166 atoms): 581 to 1,053 s each on 16 vCPUs (AMD EPYC)."]}